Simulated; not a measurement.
{"formula": "Ac2AlN3", "space_group": "Cmce", "property": "relaxed structure and formation energy", "method": {"name": "r²SCAN", "program": "dft", "known_error": "On compounds other than oxides and halides in our tests, it missed measured formation enthalpies by 0.06 eV per atom and volumes by 1.6% on average."}, "notes": ["A learned potential took the relaxation's first steps, and DFT finished it. No distortion of lower symmetry was looked for, except any that an order of spins or orbitals brings, so the crystal may be unstable against one.", "The values with spin–orbit coupling rest on a further run, with no atom moved. All the others leave it out.", "The hull is built from a list of measured and predicted phases of these elements, in the same method. Most of those were relaxed by a learned potential and then loosely by DFT, which in a few left the potential's cell as it was.", "A label such as Ac1 counts that element's sites, in the structure's order.", "The formation energy is relative to fcc Al, fcc Ac and N₂ molecules.", "Our list of phases has no other structure of this formula, so none was compared.", "Actinium has no stable isotope, so this crystal is radioactive.", "The gap in r²SCAN is typically 20 to 30% too narrow, by our tests."], "values": {"formation_energy_eV_per_atom": -1.444, "energy_above_hull_meV_per_atom": 0, "cohesive_energy_eV_per_atom": 5.61, "band_gap_eV": 1.63, "gap_is_direct": false, "least_direct_gap_eV": 1.75, "density_g_per_cm3": 8.54, "volume_Å3_per_atom": 16.94, "magnetic_order": "none", "formation_energy_with_spin_orbit_eV_per_atom": -1.442, "band_gap_with_spin_orbit_eV": 1.62, "least_direct_gap_with_spin_orbit_eV": 1.65, "dimensions_of_bonding": 3, "is_polar": false, "nearest_neighbours_Å": {"Al–N": 1.85, "Ac–N": 2.56}, "neighbours": {"Al": "4 N (2 at 1.85, 1 at 1.93 and 1 at 1.94 Å) and 6 Ac at 3.22 to 3.43 Å [AlN₄ tetrahedron, angles 104 to 115°]", "Ac1": "9 N at 2.56 to 3.57 Å, 4 Al (1 at 3.22, 1 at 3.43 and 2 at 3.67 Å) and 9 Ac at 3.55 to 4.18 Å", "Ac2": "7 N at 2.59 to 2.96 Å, 4 Al (1 at 3.23, 2 at 3.34 and 1 at 3.39 Å) and 9 Ac at 3.55 to 4.26 Å [distorted AcN₇ pentagonal bipyramid]", "N1": "2 Al at 1.85 Å (154° apart) and 4 Ac (2 at 2.69 and 2 at 3.28 Å)", "N2": "1 Al at 1.94 Å and 5 Ac (1 at 2.59, 2 at 2.73 and 2 at 2.94 Å)", "N3": "1 Al at 1.93 Å and 5 Ac at 2.56 to 2.96 Å"}, "shortest_distances_of_other_pairs_Å": {"Al–Al": 3.6}, "lowest_mixture_of_other_formulas": [{"formula": "AcAlN2", "space_group": "P3_121", "share_of_atoms": 0.667, "formation_energy_eV_per_atom": -1.509, "structure_is_from": "our own calculations"}, {"formula": "AcN", "space_group": "P6_3mc", "share_of_atoms": 0.333, "formation_energy_eV_per_atom": -1.291, "structure_is_from": "the Materials Project"}], "energy_above_that_mixture_meV_per_atom": -7}, "structure": {"cell": {"a": 5.837, "b": 11.289, "c": 12.342}, "sites": [["Al", "8f", 0, 0.2468, 0.1643], ["Ac", "8f", 0, 0.0502, 0.3529], ["Ac", "8f", 0, 0.1438, 0.9205], ["N", "8e", 0.25, 0.2843, 0.25], ["N", "8f", 0, 0.0783, 0.1333], ["N", "8f", 0, 0.1524, 0.5382]], "relaxed_in": "r²SCAN", "before_relaxation": {"source": "a calculated one from the Alexandria database", "space_group": "Cmce", "cell": {"a": 5.861, "b": 11.335, "c": 12.352}, "sites": [["Al", "8f", 0, 0.2463, 0.1638], ["Ac", "8f", 0, 0.05, 0.353], ["Ac", "8f", 0, 0.1438, 0.9203], ["N", "8e", 0.25, 0.2846, 0.25], ["N", "8f", 0, 0.0773, 0.1333], ["N", "8f", 0, 0.1522, 0.5371]]}}, "notes_on_the_results": {"notes": ["Through its 4 N, Al shares faces with 2 Ac, edges with 6 Ac, and corners with 2 Al (Al–N–Al 154°) and 4 Ac. Through its 9 N, Ac1 shares faces with 2 Al and 6 Ac, edges with 2 Al and 5 Ac, and corners with 3 Al and 10 Ac. Through its 7 N, Ac2 shares faces with 4 Ac, edges with 4 Al and 5 Ac, and corners with 1 Al and 8 Ac.", "The relaxed crystal is itself among the listed phases, one from Alexandria.", "No moments survive from a start with parallel spins.", "The band gap is indirect, from Γ to the zone-boundary point k = (0, 1, 0). The least direct gap lies at the zone-boundary point k = (0, 1, 0). Here k is in the reciprocal axes of the conventional cell."]}, "run_times": {"relaxation_and_ground_state": ["The learned potential PET-MAD, first guess at the structure, which DFT may not use (24 atoms): 12 s on 4 vCPUs (AMD EPYC).", "r²SCAN single point, 2 runs (24 atoms): 17 s (16 k-points) and 49 s (24 k-points, spin-polarised) on 4 vCPUs (Intel Xeon 6975P-C).", "r²SCAN single point (24 atoms, 120 k-points): 16 s on 16 vCPUs (Intel Xeon).", "r²SCAN relaxation (24 atoms, 24 k-points, 8 steps): 78 s on 4 vCPUs (AMD EPYC 9R45).", "r²SCAN single point with band energies, 2 runs (24 atoms, 24 k-points): 47 s (bands at 9 k-points) and 58 s (bands at 50 k-points) on 4 vCPUs (Intel Xeon).", "r²SCAN+SOC single point with band energies (24 atoms, 16 k-points, bands at 9 k-points): 83 s on 16 vCPUs (AMD EPYC).", "Together these used 44 vCPU-minutes."]}}